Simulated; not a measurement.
{"formula": "Y4MnOSe6", "space_group": "P6_3mc", "property": "band gap", "method": {"name": "HSE06, without phonons or spin–orbit coupling", "program": "dft", "known_error": "In our tests on eight chalcogenides of divalent manganese, HSE06 missed the measured gap by 0.3 eV on average, and was about 1 eV too narrow in the one oxide."}, "notes": ["Whether the gap is direct is judged in the zone of the magnetic cell, which is twice as large as the crystal's primitive cell and folds its bands.", "Excitations within a partly filled d shell can absorb light far below this gap.", "The remaining notes are on the crystal's structure and ground state.", "r²SCAN can choose the wrong magnetic order, or give one to a crystal that really has none."], "structure": {"cell": {"a": 9.405, "c": 6.833}, "sites": [["Y", "2b", "1/3", "2/3", 0], ["Y", "6c", 0.2026, 0.7974, 0.4498], ["Mn", "2a", 0, 0, 0.2888], ["O", "2b", "1/3", "2/3", 0.3309], ["Se", "6c", 0.1291, 0.8709, 0.0579], ["Se", "6c", 0.4664, 0.5336, 0.7351]], "relaxed_in": "r²SCAN", "starting_structure": "a guess, made by putting other elements into another crystal's structure, and relaxing or resizing it with learned potentials"}, "values": {"band_gap_eV": 2.77, "gap_type": "indirect", "least_direct_gap_eV": 2.84}, "ground_state": {"method": "r²SCAN", "program": "dft", "energy_above_hull_meV_per_atom": 62, "band_gap_eV": 1.97, "magnetic_order": "antiferromagnetic"}, "run_times": {"this_property": ["HSE06 single point with band energies (48 atoms, 4 k-points, bands at 2 k-points, spin-polarised): 2.5 min on 32 vCPUs (AMD EPYC)."]}}